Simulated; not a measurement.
{"formula": "CsTa3O6(SeO3)2", "space_group": "P-3m1", "property": "relaxed structure and ground state", "method": {"name": "LDA", "program": "dft", "in_general": "The crystal is relaxed with density functional theory in a plane-wave PAW code, using LDA, the local density approximation, with spin. DFT starts from a learned potential's guess (PET-MAD or PET-OMat) where that lies near the starting structure, and from the starting structure too where the guess goes far. A few collinear magnetic orders are tried wherever a moment survives, and the relaxation keeps the starting symmetry unless such an order lowers it. All this is at 0 K, for perfectly ordered crystals, without zero-point energy, spin–orbit coupling, a Hubbard U or long-range dispersion forces.", "caveats": ["Its PAW files were made for PBE, and in tests two programs' LDA formation energies typically differed by 0.01 eV per atom, and by 0.02 in oxides."]}, "structure": {"cell": {"a": 5.505, "c": 10.253}, "sites": [["Cs", "1a", 0, 0, 0], ["Ta", "1b", 0, 0, 0.5], ["Ta", "2d", "1/3", "2/3", 0.2932], ["Se", "2d", "1/3", "2/3", 0.756], ["O", "6i", 0.1657, 0.8343, 0.3879], ["O", "6i", 0.493, 0.507, 0.8334]], "relaxed_in": "LDA", "starting_structure": "a measured one from the Crystallography Open Database", "before_relaxation": {"space_group": "P-3m1", "cell": {"a": 5.515, "c": 10.571}, "sites": [["Cs", "1a", 0, 0, 0], ["Ta", "1b", 0, 0, 0.5], ["Ta", "2d", "1/3", "2/3", 0.3004], ["Se", "2d", "1/3", "2/3", 0.7527], ["O", "6i", 0.166, 0.834, 0.3913], ["O", "6i", 0.4934, 0.5066, 0.8253]]}}, "values": {"volume_Å3_per_atom": 14.95, "density_g_per_cm3": 6.33, "formation_energy_eV_per_atom": -2.425, "band_gap_eV": 2.64, "least_direct_gap_eV": 2.64, "magnetic_order": "none"}, "measured": ["Measured at an unlisted temperature: a = 5.515 Å and c = 10.571 Å (Cao et al., Inorganic Chemistry, 2015; COD 4343180). The relaxed volume is 3.4% smaller. In the measured cell, the relaxed fractional coordinates put every atom within 0.09 Å of its measured place."], "notes_on_the_results": {"notes": ["Relaxed CsTa₃O₆(SeO₃)₂: space group P-3m1, 18 atoms in the primitive cell, 14.95 Å³ per atom, 6.33 g/cm³", "Neighbours: Cs has 12 O at 3.24 Å. Ta1 has 6 O at 1.95 Å [TaO₆ octahedron]. Ta2 has 6 O (3 at 1.87 and 3 at 2.10 Å) [TaO₆ octahedron, uneven bonds, angles 86 to 95°]. Se has 3 O at 1.72 Å [SeO₃ trigonal pyramid]. O1 has 2 Ta at 1.87 and 1.95 Å (175° apart). O2 has 1 Se at 1.72 Å, 1 Ta at 2.10 Å (Se–O–Ta 114°) and 2 Cs at 3.24 Å. The shortest Ta–Ta distance is 3.82 Å.", "Formation energy: −2.425 eV per atom, from bcc Cs (space group Im-3m), bcc Ta (space group Im-3m), trigonal Se (space group P3_121) and O₂ molecules.", "Magnetism: no moments survive from a start with parallel spins.", "Band gap (LDA): 2.64 eV, direct, at Γ."]}, "run_times": {"this_calculation": ["LDA single point, 2 runs (18 atoms): 14 s (75 k-points, spin-polarised) and 14 s (196 k-points) on 4 vCPUs (Intel Xeon).", "LDA relaxation (18 atoms, 75 k-points, 9 steps): 19 s on 4 vCPUs (Intel Xeon).", "LDA single point with band energies, 2 runs (18 atoms, 48 k-points): 7 s (bands at 3 k-points) and 16 s (bands at 51 k-points) on 4 vCPUs (Intel Xeon).", "Together these used 4.7 vCPU-minutes."]}}